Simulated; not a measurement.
{"formula": "GeSe", "space_group": "P6_3mc", "property": "effective masses", "method": {"name": "r²SCAN+rVV10 without spin–orbit coupling or phonons, as the bare bands' conductivity masses, averaged over each edge's carriers at 300 K", "program": "The DFT code and BoltzTraP2 26.3.1", "known_error": "Our tests don't cover masses that fail their checks, or that are from a gap under 0.1 eV."}, "caution": "Some of these results are doubtful; see the notes after them.", "structure": {"cell": {"a": 3.753, "c": 15.551}, "sites": [["Ge", "2a", 0, 0, 0], ["Ge", "2b", "1/3", "2/3", 0.1247], ["Se", "2b", "1/3", "2/3", 0.414], ["Se", "2b", "1/3", "2/3", 0.7108]], "relaxed_in": "r²SCAN+rVV10", "starting_structure": "a calculated one from the Open Quantum Materials Database"}, "values": {"electron_mass_mₑ": null, "hole_mass_mₑ": null}, "ground_state": {"method": "r²SCAN+rVV10", "program": "dft", "energy_above_hull_meV_per_atom": 0, "magnetic_order": "none"}, "notes_on_the_results": {"notes": ["Carrier masses, by BoltzTraP2 on the DFT code's bands in r²SCAN+rVV10 without spin–orbit coupling, whose gap is 0.08 eV. They are averaged over the carriers in all of a band edge's valleys at 300 K, with one relaxation time. Below, k is in the reciprocal axes of the conventional cell. The figures in these notes are only a guide, and aren't given as values.", "Electrons, whose edge lies at a point near k = (0.44, 0, 0): 0.26 mₑ in the ab plane and 0.52 along c, with a harmonic mean of 0.31. Their density-of-states mass, with all bands and valleys, is 1.35 mₑ. At the edge's own wavevector, the next band lies 0.27 eV higher. Among the states within 0.1 eV of the edge, that vertical distance falls to about 0.12 eV.", "Holes, whose edge lies at a point near k = (0.02, 0.01, 0): 0.66 mₑ in the ab plane and 0.37 along c, with a harmonic mean of 0.52. Their density-of-states mass, with all bands and valleys, is 0.98 mₑ. At the edge's own wavevector, the next band lies 1.18 eV lower. Among the states within 0.1 eV of the edge, that vertical distance falls to about 0.63 eV.", "With a gap under 0.1 eV the masses are unsure, since a slight error in the levels could close it, or change a light mass greatly.", "The remaining notes are on the crystal's structure and ground state.", "In r²SCAN+rVV10, a gap as narrow as this crystal's is often half the real one, or less."]}, "run_times": {"this_property": ["r²SCAN+rVV10 single point with band energies, 2 runs (8 atoms, 128 k-points): 10 s (bands at 1 k-point) and 14 s (bands at 32 k-points) on 4 vCPUs (AMD EPYC).", "r²SCAN+rVV10 single point with band energies, 5 runs (8 atoms, 128 k-points): from 9 s (bands at 130 k-points) to 16 s (bands at 320 k-points) on 16 vCPUs (AMD EPYC), summing to 62 s.", "BoltzTraP2, band interpolation and Boltzmann transport (8 atoms, 4 bands, 608 irreducible k-points): 27 s on 4 vCPUs (Intel Xeon).", "Together these used 20 vCPU-minutes."]}}